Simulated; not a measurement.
{"formula": "K2ZnSn2Se6", "space_group": "P4/ncc", "property": "relaxed structure and ground state", "method": {"name": "vdW-DF3-opt2", "program": "VASP 6.6.1", "in_general": "The crystal is relaxed with density functional theory in VASP, a plane-wave PAW code, using vdW-DF3-opt2, a nonlocal van der Waals functional, with spin. DFT starts from a learned potential's guess (PET-MAD or PET-OMat) where that lies near the starting structure, and from the starting structure too where the guess goes far. A few collinear magnetic orders are tried wherever a moment survives, and the relaxation keeps the starting symmetry unless such an order lowers it. All this is at 0 K, for perfectly ordered crystals, without zero-point energy, spin–orbit coupling or a Hubbard U. VASP gives the energies, forces and stresses, and our own optimiser moves the atoms and the cell, with the stress corrected for the finite cutoff."}, "values": {"volume_Å3_per_atom": 29.46, "density_g_per_cm3": 4.38, "formation_energy_eV_per_atom": -0.709, "band_gap_eV": 1.34, "least_direct_gap_eV": 1.41, "magnetic_order": "none"}, "structure": {"origin_choice": 2, "cell": {"a": 8.123, "c": 19.646}, "sites": [["K", "4c", 0.25, 0.25, 0.0248], ["K", "4c", 0.25, 0.25, 0.3241], ["Zn", "4b", 0.75, 0.25, 0], ["Sn", "8e", 0.75, 0.25, 0.1611], ["Se", "8f", 0.081, 0.919, 0.25], ["Se", "16g", 0.0665, 0.5904, 0.0802]], "relaxed_in": "vdW-DF3-opt2", "starting_structure": "a measured one from the Crystallography Open Database", "before_relaxation": {"space_group": "P4/ncc", "origin_choice": 2, "cell": {"a": 8.151, "c": 19.57}, "sites": [["K", "4c", 0.25, 0.25, 0.0252], ["K", "4c", 0.25, 0.25, 0.3234], ["Zn", "4b", 0.75, 0.25, 0], ["Sn", "8e", 0.75, 0.25, 0.1617], ["Se", "8f", 0.0853, 0.9147, 0.25], ["Se", "16g", 0.0711, 0.5924, 0.0815]]}}, "measured": ["Measured at an unlisted temperature: a = 8.151 Å and c = 19.570 Å (Zhou et al., Dalton Transactions, 2016; COD 7038846). The relaxed volume is 0.3% smaller. In the measured cell, the relaxed fractional coordinates put every atom within 0.05 Å of its measured place."], "notes_on_the_results": {"notes": ["Relaxed K₂ZnSn₂Se₆: space group P4/ncc, 44 atoms in the primitive cell, 29.46 Å³ per atom, 4.38 g/cm³", "Neighbours: K1 has 8 Se (4 at 3.32 and 4 at 3.54 Å). K2 has 8 Se (4 at 3.35 and 4 at 3.44 Å). Zn has 4 Se at 2.53 Å [ZnSe₄ tetrahedron, angles 103 to 113°]. Sn has 4 Se (2 at 2.54 and 2 at 2.61 Å) [SnSe₄ tetrahedron, angles 96 to 117°]. Se1 has 2 Sn at 2.61 Å (84° apart) and 2 K at 3.35 Å. Se2 has 1 Zn at 2.53 Å, 1 Sn at 2.54 Å (Zn–Se–Sn 77°) and 3 K (1 at 3.32, 1 at 3.44 and 1 at 3.54 Å). The shortest Zn–Sn distance is 3.17 Å, Sn–Sn 3.49 Å and K–K 3.94 Å.", "Formation energy: −0.709 eV per atom, from bcc K (space group Im-3m), hcp Zn (space group P6_3/mmc), white Sn (space group I4_1/amd; vdW-DF3-opt2 puts this form 13 meV per atom lower than grey Sn) and trigonal Se (space group P3_121).", "Magnetism: no moments survive from a start with parallel spins.", "Band gap (vdW-DF3-opt2): 1.34 eV, indirect, from a point near k = (0.23, 0.23, 0) to Γ. At their nearest, the two edges' k-points lie 0.25 Å⁻¹ apart. The least direct gap is 1.41 eV, at Γ. Here k is in the reciprocal axes of the conventional cell."]}, "run_times": {"this_calculation": ["The learned potential PET-MAD, first guess at the structure, which DFT may not use (44 atoms): 12 s on 4 vCPUs (Intel Xeon).", "VASP, vdW-DF3-opt2 single point, 2 runs (44 atoms): 6.1 min (16 k-points) and 6.3 min (9 k-points, spin-polarised, light settings) on 32 vCPUs (AMD EPYC).", "The learned potential PET-OMat, finite-difference Hessian to precondition DFT's relaxation (44 atoms): 7 s on 4 vCPUs (AMD EPYC).", "VASP, vdW-DF3-opt2 relaxation (44 atoms, 9 k-points, 4 steps): 12 min on 32 vCPUs (AMD EPYC).", "VASP, vdW-DF3-opt2 single point with band energies (44 atoms, 8 k-points, bands at 81 k-points): 70 min on 32 vCPUs (AMD EPYC).", "Together these used 50 vCPU-hours."]}}